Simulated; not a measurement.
{"formula": "Ba2SrAg3", "space_group": "P4/mmm", "property": "orbital make-up of the electronic states", "method": {"name": "r²SCAN, with Löwdin's projections of the states", "program": "our DFT code", "known_error": "In our tests on 61 crystals, our DFT code and VASP agreed within 0.05 eV on a centre and 1 point on a share nine times in ten, but another choice of orbitals often changes a share by 10 to 60% of itself, and typically moves a centre by 0.1 eV, or by 0.3 for an early metal's d and 0.7 for a metal's p."}, "notes": ["Our DFT code projects the states on free atoms' orbitals, made orthogonal by Löwdin's method, and our own script averages over energy, so counts and shares are approximate.", "A shell's centre is the mean energy of the middle 80% of its filled states, over all its element's atoms, and its marks are the means around their 10% and 90% points. Its count includes its share of the bonds, so a formally empty shell has one too.", "Energies are from the Fermi level, and states are counted down to −12 eV, or −17 for Ba 5p. A shell may have gaps between its marks, so its centre is a mean and needn't be a level. Weight in a distant band can pull a mark far out, and the centre too.", "Densities of states are of both spins, and are converged to about 5%, except beside narrow peaks and in dips. Those at the Fermi level are averaged over about 0.1 eV, so beside a steep edge they take in its tail.", "The rest of the states lies in shells that aren't named, such as most elements' outer s, or in no orbital, as between the atoms. Most metals' empty p shells aren't projected on, so their neighbours' counts and shares take in part of that weight.", "The empty d shells of Ba and Sr are projected on for the shares, and not for the counts.", "The d shells of Ba and Sr are wide enough to take in part of the neighbours' states, so their weight at the Fermi level can be too high.", "These states are calculated without spin–orbit coupling, which would split Ba 5p."], "structure": {"cell": {"a": 4.041, "c": 11.939}, "sites": [["Ba", "2g", 0, 0, 0.3285], ["Sr", "1a", 0, 0, 0], ["Ag", "1d", 0.5, 0.5, 0.5], ["Ag", "2h", 0.5, 0.5, 0.1474]], "relaxed_in": "r²SCAN", "starting_structure": "a calculated one from the Alexandria database"}, "values": {"filled_shells": {"Ba 5p": {"electrons_per_atom": 6.0, "centre_eV": -14.39, "lower_mark_eV": -14.7, "upper_mark_eV": -14.1}, "Ag 4d": {"electrons_per_atom": 9.9, "centre_eV": -4.89, "lower_mark_eV": -5.1, "upper_mark_eV": -4.7}}, "states_at_the_fermi_level_per_eV_per_atom": 0.92, "mean_states_per_eV_per_atom_in_ranges_from_the_fermi_level": {"−1.5 to 0 eV": 0.34, "−0.3 to 0 eV": 0.77, "0 to 0.3 eV": 0.84, "0 to 1.5 eV": 0.92}, "shares_at_the_fermi_level_percent": {"Ba 5d": 48, "Sr 4d": 19, "Ag 4d": 2, "the rest": 31}, "states_at_the_fermi_level_per_eV_per_atom_of_its_element": {"Ba 5d": 1.32, "Sr 4d": 1.04, "Ag 4d": 0.038}}, "ground_state": {"method": "r²SCAN", "program": "our DFT code", "energy_above_hull_meV_per_atom": 49, "magnetic_order": "none"}, "notes_on_the_results": {"notes": ["Within 1.5 eV of the Fermi level the density of states, per eV and atom and averaged over about 0.1 eV, is highest (1.41) at +1.35 eV. Within 1.5 eV of the Fermi level it is lowest (0.099) at −1.45 eV."]}, "run_times": {"this_property": ["Our DFT code, r²SCAN single point with density of states, 2 runs (6 atoms, 243 k-points, 1,536-point k-mesh for the density of states): 54 s each on 4 vCPUs (Intel Xeon).", "Of these, the runs added for the analysis of the shells (methods run: r²SCAN) used 3.6 vCPU-minutes.", "Of these, the runs added for the analysis of the Fermi level (methods run: r²SCAN) used 3.6 vCPU-minutes.", "A calculation may also rest on runs that weren't added for it."]}}